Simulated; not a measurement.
{"formula": "K3Na2SnP3", "space_group": "Cmce", "property": "electric field gradients and quadrupole couplings", "method": {"name": "r²SCAN+rVV10", "program": "dft", "known_error": "In our tests on 74 crystals, 83 quadrupole couplings of various elements lay typically 10% from the measured ones, and within 25% four times in five, though small ones can be far off."}, "notes": ["The gradients are for atoms at rest. Vzz is the tensor's principal value of largest size. A coupling is the size of eQVzz/h, for the isotope's tabulated quadrupole moment Q (Stone, IAEA, INDC(NDS)-0833, 2021). A site's number counts its element's sites in the structure's order.", "Spin–orbit coupling is left out, which can move the gradients at and beside Sn. In our tests it moved some heavy elements' by next to nothing, and Bi's in Bi₂Se₃ by over half.", "The remaining notes are on the crystal's structure and ground state.", "The gap in r²SCAN+rVV10 is typically 20 to 30% too narrow, by our tests."], "caution": "Some of these results are doubtful; see the notes after them.", "structure": {"cell": {"a": 19.827, "b": 6.617, "c": 14.904}, "sites": [["K", "8f", 0, 0.2359, 0.1802], ["K", "16g", 0.1673, 0.228, 0.8239], ["Na", "8d", 0.0808, 0, 0], ["Na", "8d", 0.2446, 0, 0], ["Sn", "8d", 0.4114, 0, 0], ["P", "8f", 0, 0.2043, 0.407], ["P", "16g", 0.1583, 0.2205, 0.604]], "relaxed_in": "r²SCAN+rVV10", "starting_structure": "a calculated one from the Materials Project"}, "values": {"sites": {"K1": {"Vzz_1e21_V_per_m2": 1.84, "asymmetry": 0.94, "isotope": "39K", "quadrupole_coupling_size_MHz": 2.68, "highest_NQR_line_MHz": 1.53}, "K2": {"Vzz_1e21_V_per_m2": 1.38, "asymmetry": 0.78, "isotope": "39K", "quadrupole_coupling_size_MHz": 2.01, "highest_NQR_line_MHz": 1.1}, "Na1": {"Vzz_1e21_V_per_m2": 0.7, "asymmetry": 0.67, "Vzz_axis": "at 74° to its shortest bond (to P)", "isotope": "23Na", "quadrupole_coupling_size_MHz": 1.77, "highest_NQR_line_MHz": 0.949}, "Na2": {"Vzz_1e21_V_per_m2": 0.48, "asymmetry": 0.14, "Vzz_axis": "along c", "isotope": "23Na", "quadrupole_coupling_size_MHz": 1.21, "highest_NQR_line_MHz": 0.609}, "Sn": {"Vzz_1e21_V_per_m2": -7.3, "asymmetry": 0.77}, "P1": {"Vzz_1e21_V_per_m2": -8.47, "asymmetry": 0.42}, "P2": {"Vzz_1e21_V_per_m2": 9.24, "asymmetry": 0.17}}}, "ground_state": {"method": "r²SCAN+rVV10", "program": "dft", "energy_above_hull_meV_per_atom": 0, "magnetic_order": "none"}, "notes_on_the_results": {"notes": ["Where the asymmetry is near 1, Vzz's sign and axis say little."]}, "run_times": {"this_property": ["r²SCAN+rVV10 single point with electric field gradients (36 atoms, 48 k-points): 30 s on 16 vCPUs (AMD EPYC)."]}}